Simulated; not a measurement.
{"layers_of": "CH3", "formula": "CH3", "series": "Only the coverage changes.", "face": "CoSi₂(110)", "about": "Part of a network of reactions for the thermal atomic layer deposition of CoSi2 on itself. The slab was cut from the crystal at rev-vdW-DF2's lattice (a = 5.349 Å), and is 7.6 Å thick, with its lowest 60% of atoms held and Co and Si outermost. In rev-vdW-DF2 its surface energy is 16% above that of the lowest face that was tried, (111), at chemical potentials midway between those of the film's equilibria with its two neighbouring solids. In rev-vdW-DF2's tests of this slab with Cl, CO and an adatom, a finer k-mesh than the energies' moved an energy of adsorption by up to 0.03 eV (1.8%), a wider cell (where the site was the same) by 0.02 eV (1.3%), and more held layers by 0.03 eV (1.8%), where the percentages are of those energies' mean size.", "method": "Plane-wave PAW DFT in our DFT code. rev-vdW-DF2 made the structures and vibrations, from starts that learned potentials proposed, and r²SCAN+rVV10, optB88-vdW and RPBE are single points on those structures. optB88-vdW is close kin to rev-vdW-DF2, so their agreement shows little. RPBE has no dispersion, so it binds large fragments too weakly, to the slab and to each other. A star marks what is adsorbed. Energies are electronic, with no zero-point energy unless they say so. PET-MAD ran with D3 dispersion. The slab is Co30Si60, with its lowest 54 atoms held, in a cell of 1.21 nm² by 22.5 Å, with a dipole correction. Its k-mesh is 2×2 shifted for structures and 3×3 shifted for energies, which are extrapolated from a Gaussian smearing of 0.2 eV. Each energy had a search for lower electronic states. rev-vdW-DF2's also tested for a magnet, and the other methods have spin only where it found one. Each layer is the lowest that was found with every copy whole and touching the slab, and with no atom of the slab over about 1.8 Å from its site. It has to repeat with the cell, so an order that doesn't fit is missed. Copies may not come within bonding distance, of about 1.25 single bonds, except by metal, Si or B atoms, or as bare P. Nothing here tests a layer against breaking up, or against a compound of the film.", "known_errors": ["Against 9 binding energies of H, O and small molecules on Ru, Rh and Ir, derived from measurements, the mean absolute error was 0.33 eV (29% of the mean size) in rev-vdW-DF2, 0.49 (43%) in r²SCAN+rVV10, 0.33 (29%) in optB88-vdW and 0.29 (25%) in RPBE. In rev-vdW-DF2, all of them were too strong. RPBE's error is mostly that of NH₃ and two alkanes, which it binds too weakly or not at all. In rev-vdW-DF2, 7 differences between them of over 0.2 eV (0.61 on average) were 25% off, and 100% had the right sign. So rev-vdW-DF2 missed our pass mark (0.2 eV and 25%, with differences under 50% off and 85% right in sign). Trends between faces are barely tested. No measured case had a halogen, a precursor or a large ligand, or was on Mo or a compound.", "Against the 7 densest layers seen in vacuum on Ru and Rh, the mean absolute error was 0.10 of a layer (17% of the mean size) in rev-vdW-DF2, 0.14 (23%) in r²SCAN+rVV10, 0.10 (17%) in optB88-vdW and 0.08 (14%) in RPBE. Ours end where one more molecule binds by under 30 kT, partly at assumed temperatures, and Cl's and Br's were 56% and 31% too dense in rev-vdW-DF2, though slow sticking may limit the measured ones. Against 2 measured falls of binding with coverage on Ru, the mean absolute error was 0.18 eV (41% of the mean size) in rev-vdW-DF2, 0.15 (34%) in r²SCAN+rVV10, 0.18 (40%) in optB88-vdW and 0.07 (16%) in RPBE. So rev-vdW-DF2 met our pass mark (20% in the layers, and 0.2 eV and 50% in the falls). No measured case was of a large ligand, or on Mo or a compound.", "For 42 random fragments and faces, a search twice as long from another seed differed by 0.010 eV a copy on average over 216 counts (4% of their mean change with coverage), and 0.24 at worst, where no atom of the slab had moved by over 0.8 Å. Where one had, it was 0.037 eV a copy on average over 69 counts (11% of their mean change with coverage), and 0.23 at worst.", "In 54 random cases with no spin in the narrower cells, VASP's r²SCAN+rVV10 gave the changes in a copy's mean energy with coverage within 0.011 eV of this program's on average (2.4% of their mean size), and 0.05 eV at worst."], "search": "At each count the learned potential PET-MAD began 64 to 96 relaxations, of ordered and random arrangements and of changes to the lowest. Another learned potential also ranked the lowest, with short anneals. DFT relaxed up to 4 of each count, and a lower one may exist.", "reaction": "CH3(g) → CH3*", "how_to_read": "A further copy's energy is the mean for those added since the row before. Structures have z from the clean slab's highest atom, and leave out H. Distances between copies leave out H. Only the last listed copy vibrates, with everything else still, and it needn't be a typical one.", "clean_face_in_rev-vdW-DF2": {"sides_Å": [[11.35, 0.0], [-3.78, 10.7]], "repeats_of_its_smallest_cell": 6, "work_function_eV": 5.09, "highest_atoms_Å": "Co 0.63 6.24 -1.92; Co 5.67 8.02 -1.92; Co 1.89 2.67 -1.93; Co 6.94 4.46 -1.93; Co -0.63 9.81 -1.93; Co 8.20 0.89 -1.92; Si 1.27 8.47 -1.87; Si 6.31 10.26 -1.87; Si 2.53 4.91 -1.87; Si 7.57 6.69 -1.87; Si 3.79 1.34 -1.87; Si 8.84 3.12 -1.87; Si -1.27 7.58 -1.87; Si 3.77 9.36 -1.87; Si -0.01 4.01 -1.87; Si 5.03 5.79 -1.87; Si 1.25 0.44 -1.87; Si 6.29 2.23 -1.87; Co -2.52 7.13 0.00; Co 2.52 8.92 0.00; Co -1.26 3.57 0.00; Co 3.78 5.35 0.00; Co 0.00 0.00 0.00; Co 5.04 1.78 0.00; Si -0.63 5.80 -0.04; Si 4.41 7.58 -0.04; Si 0.64 2.23 -0.03; Si 5.68 4.01 -0.04; Si -1.88 9.37 -0.03; Si 6.94 0.45 -0.04; Si 1.89 6.68 -0.04; Si 6.93 8.47 -0.04; Si 3.15 3.12 -0.03; Si 8.19 4.90 -0.03; Si 0.62 10.25 -0.03; Si 9.45 1.33 -0.04"}, "layers": [{"copies": 1, "per_nm²": 0.8, "each_further_copy_eV": {"rev-vdW-DF2": -2.29, "r²SCAN+rVV10": -2.22, "optB88-vdW": -2.28, "RPBE": -1.82, "range": "0.47 eV, 22% of their mean size (0.07 eV without RPBE)", "signs": "agree"}, "in_rev-vdW-DF2": {"copies_by_their_bonds": {"C to 1 Si": 1}, "bonds_to_the_slab_Å": {"C–Si": "1.92"}, "mean_bader_charge_e": -0.62, "work_function_eV": 4.93, "largest_move_of_a_slab_atom_Å": 0.21, "the_last_copy's_wavenumbers_cm-1": "105 161 190 502 715 735 1207 1383 1392 2921 3004 3006", "structure_Å": "C 4.87 7.74 1.91"}}, {"copies": 4, "per_nm²": 3.3, "each_further_copy_eV": {"rev-vdW-DF2": -2.26, "r²SCAN+rVV10": -2.36, "optB88-vdW": -2.14, "RPBE": -1.63, "range": "0.73 eV, 35% of their mean size (0.22 eV without RPBE)", "signs": "agree"}, "mean_of_all_copies_eV": {"rev-vdW-DF2": -2.26, "r²SCAN+rVV10": -2.33, "optB88-vdW": -2.18, "RPBE": -1.68}, "in_rev-vdW-DF2": {"copies_by_their_bonds": {"C to 1 Co and 1 Si; H to 1 Co": 4}, "bonds_to_the_slab_Å": {"C–Co": "2.29 to 2.32", "C–Si": "1.93 to 1.94", "H–Co": "1.82 to 1.84"}, "to_the_nearest_other_copy_Å": "3.77 to 5.34", "mean_bader_charge_e": -0.64, "work_function_eV": 4.17, "largest_move_of_a_slab_atom_Å": 0.16, "the_last_copy's_wavenumbers_cm-1": "179 213 375 495 713 770 1264 1291 1429 2408 2947 3022", "structure_Å": "C 2.82 4.02 1.69; C 7.88 5.85 1.61; C 6.62 9.41 1.60; C 9.12 2.29 1.59"}}, {"copies": 6, "per_nm²": 4.9, "each_further_copy_eV": {"rev-vdW-DF2": -2.25, "r²SCAN+rVV10": -2.34, "optB88-vdW": -2.15, "RPBE": -1.63, "range": "0.71 eV, 34% of their mean size (0.19 eV without RPBE)", "signs": "agree"}, "mean_of_all_copies_eV": {"rev-vdW-DF2": -2.26, "r²SCAN+rVV10": -2.33, "optB88-vdW": -2.17, "RPBE": -1.66}, "in_rev-vdW-DF2": {"copies_by_their_bonds": {"C to 1 Co and 1 Si; H to 1 Co": 6}, "bonds_to_the_slab_Å": {"C–Co": "2.30", "C–Si": "1.93", "H–Co": "1.82"}, "to_the_nearest_other_copy_Å": "3.78", "mean_bader_charge_e": -0.65, "work_function_eV": 3.82, "largest_move_of_a_slab_atom_Å": 0.11, "the_last_copy's_wavenumbers_cm-1": "183 223 382 493 721 772 1263 1292 1431 2382 2944 3022", "structure_Å": "C 2.83 4.06 1.61; C 7.87 5.84 1.61; C 1.57 7.62 1.61; C 6.61 9.41 1.61; C 4.09 0.49 1.61; C 9.14 2.27 1.61"}}, {"copies": 8, "per_nm²": 6.6, "each_further_copy_eV": {"rev-vdW-DF2": -1.93, "r²SCAN+rVV10": -1.84, "optB88-vdW": -1.92, "RPBE": -1.25, "range": "0.68 eV, 39% of their mean size (0.09 eV without RPBE)", "signs": "agree"}, "mean_of_all_copies_eV": {"rev-vdW-DF2": -2.18, "r²SCAN+rVV10": -2.21, "optB88-vdW": -2.11, "RPBE": -1.56}, "in_rev-vdW-DF2": {"copies_by_their_bonds": {"C to 1 Co and 1 Si; H to 1 Co": 5, "C to 1 Si": 2, "C to 1 Co and 1 Si": 1}, "bonds_to_the_slab_Å": {"C–Co": "2.25 to 2.31", "C–Si": "1.93 to 1.96", "H–Co": "1.81 to 1.84"}, "to_the_nearest_other_copy_Å": "3.20 to 3.38", "mean_bader_charge_e": -0.64, "work_function_eV": 3.69, "largest_move_of_a_slab_atom_Å": 0.24, "the_last_copy_is_bonded": "C to 1 Si", "the_last_copy's_wavenumbers_cm-1": "174 187 254 478 721 742 1202 1386 1393 2906 2980 3006", "structure_Å": "C 1.72 7.49 1.63; C 7.74 5.84 1.56; C 2.99 3.97 1.62; C -1.42 9.23 1.89; C 0.88 1.37 1.60; C 6.06 3.06 1.54; C -0.50 4.94 1.60; C 7.62 0.23 1.90"}}, {"copies": 10, "per_nm²": 8.2, "each_further_copy_eV": {"rev-vdW-DF2": -1.72, "r²SCAN+rVV10": -1.75, "optB88-vdW": -1.65, "RPBE": -0.98, "range": "0.77 eV, 50% of their mean size (0.10 eV without RPBE)", "signs": "agree"}, "mean_of_all_copies_eV": {"rev-vdW-DF2": -2.09, "r²SCAN+rVV10": -2.12, "optB88-vdW": -2.02, "RPBE": -1.44}, "in_rev-vdW-DF2": {"copies_by_their_bonds": {"C to 1 Si": 4, "C to 1 Co and 1 Si; H to 1 Co": 3, "C to 1 Co and 1 Si": 3}, "bonds_to_the_slab_Å": {"C–Co": "2.27 to 2.36", "C–Si": "1.93 to 1.96", "H–Co": "1.81 to 1.84"}, "to_the_nearest_other_copy_Å": "3.01 to 3.47", "mean_bader_charge_e": -0.64, "work_function_eV": 3.49, "largest_move_of_a_slab_atom_Å": 0.23, "the_last_copy_is_bonded": "C to 1 Co and 1 Si; H to 1 Co", "the_last_copy's_wavenumbers_cm-1": "195 281 384 481 692 757 1263 1285 1434 2420 2970 3077", "structure_Å": "C -0.15 6.01 1.95; C -1.15 9.24 1.87; C 7.02 -0.38 1.64; C 7.93 5.69 1.61; C 6.60 9.29 1.65; C 5.81 3.11 1.59; C 1.12 1.41 1.51; C 4.66 6.81 1.68; C 2.62 4.01 1.50; C 9.32 2.23 1.63"}}, {"copies": 12, "per_nm²": 9.9, "each_further_copy_eV": {"rev-vdW-DF2": -1.41, "r²SCAN+rVV10": -1.1, "optB88-vdW": -1.54, "RPBE": -0.69, "range": "0.85 eV, 72% of their mean size (0.44 eV without RPBE)", "signs": "agree"}, "mean_of_all_copies_eV": {"rev-vdW-DF2": -1.97, "r²SCAN+rVV10": -1.95, "optB88-vdW": -1.94, "RPBE": -1.32}, "in_rev-vdW-DF2": {"copies_by_their_bonds": {"C to 1 Si": 8, "C to 1 Co and 1 Si; H to 1 Co": 3, "C to 1 Co and 1 Si": 1}, "bonds_to_the_slab_Å": {"C–Co": "2.23 to 2.32", "C–Si": "1.89 to 1.96", "H–Co": "1.76 to 1.83"}, "to_the_nearest_other_copy_Å": "2.95 to 3.08", "mean_bader_charge_e": -0.64, "work_function_eV": 3.66, "largest_move_of_a_slab_atom_Å": 0.68, "the_last_copy_is_bonded": "C to 1 Si", "the_last_copy's_wavenumbers_cm-1": "232 265 387 474 707 726 1197 1414 1435 2963 3046 3133", "structure_Å": "C 4.89 6.42 1.46; C -0.99 7.13 1.55; C 3.64 10.20 2.03; C 1.51 -0.17 1.96; C 6.27 2.81 1.46; C 0.44 3.46 1.37; C 7.90 5.33 1.94; C 1.90 6.18 2.13; C 6.51 8.84 1.91; C 4.43 -0.90 2.01; C 9.31 1.94 2.21; C 3.25 2.61 1.90"}}, {"copies": 14, "per_nm²": 11.5, "each_further_copy_eV": {"rev-vdW-DF2": 0.07, "r²SCAN+rVV10": 0.15, "optB88-vdW": 0.23, "RPBE": 1.04, "range": "0.97 eV, 260% of their mean size (0.16 eV without RPBE)", "signs": "agree"}, "mean_of_all_copies_eV": {"rev-vdW-DF2": -1.68, "r²SCAN+rVV10": -1.65, "optB88-vdW": -1.63, "RPBE": -0.98}, "in_rev-vdW-DF2": {"copies_by_their_bonds": {"C to 1 Si": 6, "C to 1 Co and 1 Si; H to 1 Co": 6, "C to 1 Co": 2}, "bonds_to_the_slab_Å": {"C–Co": "2.11 to 2.30", "C–Si": "1.85 to 1.99", "H–Co": "1.68 to 1.80"}, "to_the_nearest_other_copy_Å": "2.78 to 2.97", "mean_bader_charge_e": -0.59, "work_function_eV": 3.84, "largest_move_of_a_slab_atom_Å": 0.54, "the_last_copy_is_bonded": "C to 1 Si", "the_last_copy's_wavenumbers_cm-1": "296 379 400 445 729 762 1236 1421 1432 3007 3066 3101", "structure_Å": "C 3.01 2.96 2.25; C -0.78 4.01 2.16; C 6.59 8.94 2.28; C 4.58 0.35 1.75; C 8.72 2.11 1.25; C 2.01 5.36 1.11; C 3.94 10.22 1.23; C -0.50 6.73 1.54; C 1.97 8.35 2.16; C 7.73 5.97 1.39; C 6.10 3.69 1.98; C 4.61 6.80 2.16; C 0.76 1.33 1.59; C -1.71 9.29 2.19"}}, {"copies": 16, "per_nm²": 13.2, "each_further_copy_eV": {"rev-vdW-DF2": 0.94, "r²SCAN+rVV10": 1.03, "optB88-vdW": 1.11, "RPBE": 1.96, "range": "1.02 eV, 81% of their mean size (0.17 eV without RPBE)", "signs": "agree"}, "mean_of_all_copies_eV": {"rev-vdW-DF2": -1.35, "r²SCAN+rVV10": -1.31, "optB88-vdW": -1.28, "RPBE": -0.61}, "in_rev-vdW-DF2": {"copies_by_their_bonds": {"C to 1 Si": 6, "C to 1 Co and 1 Si; H to 1 Co": 5, "C to 1 Co": 4, "C to 1 Co and 1 Si": 1}, "bonds_to_the_slab_Å": {"C–Co": "2.09 to 2.35", "C–Si": "1.83 to 2.03", "H–Co": "1.65 to 1.78"}, "to_the_nearest_other_copy_Å": "2.57 to 2.92", "mean_bader_charge_e": -0.56, "work_function_eV": 3.93, "largest_move_of_a_slab_atom_Å": 0.59, "the_last_copy_is_bonded": "C to 1 Co and 1 Si; H to 1 Co", "the_last_copy's_wavenumbers_cm-1": "366 507 647 666 778 883 1273 1338 1547 2360 2988 3099", "structure_Å": "C -1.69 9.45 1.90; C 5.77 1.96 2.04; C 0.92 1.64 2.39; C 3.08 3.43 2.21; C 1.63 8.80 2.14; C -0.61 6.98 1.13; C 3.68 10.28 1.26; C 6.77 9.33 1.64; C 5.52 5.13 1.14; C 1.99 5.85 1.28; C 7.93 3.82 1.43; C -0.56 4.16 1.91; C 8.12 6.60 2.15; C 9.23 1.35 2.22; C 4.58 7.58 2.17; C 3.64 0.63 1.10"}}, {"copies": 17, "per_nm²": 14.0, "mean_of_all_copies_eV": {"rev-vdW-DF2": -1.16, "r²SCAN+rVV10": -1.09, "optB88-vdW": -1.09, "RPBE": -0.42}, "in_rev-vdW-DF2": {"copies_by_their_bonds": {"C to 1 Co and 1 Si; H to 1 Co": 7, "C to 1 Si": 6, "C to 1 Co": 3, "C to 1 Co and 1 Si": 1}, "bonds_to_the_slab_Å": {"C–Co": "2.07 to 2.27", "C–Si": "1.81 to 2.33", "H–Co": "1.65 to 1.82"}, "to_the_nearest_other_copy_Å": "2.55 to 2.95", "mean_bader_charge_e": -0.58, "work_function_eV": 3.68, "largest_move_of_a_slab_atom_Å": 1.74, "the_last_copy_is_bonded": "C to 1 Co", "the_last_copy's_wavenumbers_cm-1": "331 376 432 572 743 817 1198 1462 1480 2949 3134 3205", "structure_Å": "C 6.63 8.81 2.12; C 8.61 2.36 1.07; C -1.72 9.56 2.19; C 1.71 8.96 2.31; C -1.14 4.17 2.41; C 6.21 4.19 2.15; C 3.75 6.98 3.32; C 1.39 2.54 2.64; C 3.65 0.72 1.16; C 8.08 6.17 1.47; C 3.43 3.97 1.54; C 5.23 6.90 0.80; C 4.08 10.23 1.10; C -0.77 7.19 1.06; C 1.39 5.85 1.71; C -0.52 0.81 1.81; C 5.91 1.43 2.08"}}], "denser_layers": "With 18 copies DFT's relaxations left no such layer: one of the slab's atoms left its site (1 start). Beyond 14 in the cell further copies are unbound against CH3(g) in every method, so those rows are forced packings. A real layer may saturate well before that, or take up more by rebuilding the face further.", "lower_structures": ["In rev-vdW-DF2, with 17 in the cell, a start in which two copies came within bonding distance ended 13.06 eV a cell lower, so that layer is at best metastable."], "whether_the_methods_agree_on_further_copies": {"margin_eV": 0.05, "on_each_member's_sign": {"agree": 8, "disagree": 0}, "on_each_pair's_order": {"agree": 25, "disagree": 2, "too_close_to_tell": 1}}, "doubts": ["Some of these results are doubtful; see the notes after them."], "notes_on_the_results": {"doubts": ["With 17 in the cell, atoms of the slab move by up to 1.7 Å, which the listed structures don't show. So those energies include a lifting of atoms or a rebuilding of the face, which wasn't searched for itself. They can lie several eV a cell above the lowest, so no further copy's energy is listed between such a row and the next."]}, "run_times": ["a search for a fragment's layers with the learned potential PET-MAD (162 atoms): 6,463 s on 16 vCPUs (Intel Xeon).", "anneals by molecular dynamics, and relaxations with a learned potential, and not DFT, 10 runs (94 to 162 atoms): 99 to 145 s each on one shared H100.", "relaxations with a learned potential, and not DFT, 10 runs (94 to 162 atoms): 1 to 6 s each on one shared H100.", "rev-vdW-DF2 relaxation of a slab in our DFT code, 37 runs (90 to 162 atoms): 25 to 1,483 s each on 16 vCPUs (AMD EPYC, Intel Xeon).", "rev-vdW-DF2 single point on a slab in our DFT code, with a search for lower electronic states, 11 runs (90 to 158 atoms): 28 to 734 s each on 16 vCPUs (AMD EPYC, Intel Xeon).", "r²SCAN+rVV10 single point on a slab in our DFT code, with a search for lower electronic states, 10 runs (90 to 158 atoms): 135 to 474 s each on 16 vCPUs (AMD EPYC, Intel Xeon).", "optB88-vdW single point on a slab in our DFT code, with a search for lower electronic states, 10 runs (90 to 158 atoms): 38 to 99 s each on 16 vCPUs (AMD EPYC, Intel Xeon).", "RPBE single point on a slab in our DFT code, with a search for lower electronic states, 10 runs (90 to 158 atoms): 45 to 251 s each on 16 vCPUs (AMD EPYC, Intel Xeon).", "rev-vdW-DF2 force constants of an adsorbate by finite differences in our DFT code, 9 runs (94 to 158 atoms): 254 to 1,103 s each on 16 vCPUs (AMD EPYC, Intel Xeon)."]}